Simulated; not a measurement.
{"material": "amorphous SiO₂/largely crystalline HfO₂ with an oxide layer of 75% Ti and 25% Tb", "family": "dipole layers between amorphous silica and largely crystalline hafnia", "design": {"dopant": "Tb", "codopant": "Ti", "share": 75}, "added_cations_1e14_per_cm2": {"Tb": 1.81, "Ti": 5.44}, "method": "Learned potentials made this structure. NEP89 quenched the two films, and PET-MAD relaxed them, and then, with every mass set to 25 u, melted the middle of the stack at 5000 K, held it at 3200 K for 4.5 ps, cooled it to 1400 K in 9 ps and then to 100 K, and relaxed it. r²SCAN in our DFT code at 500 eV (PAW, Γ point, dipole correction) then relaxed it for up to 12 steps, towards 0.12 eV/Å. Atoms tagged 0 stayed where the potentials put them, and those tagged 2 moved as one body. The undoped stacks' and crystalline oxides' values were calculated beforehand in our DFT code, with the same PAW files. A threshold shift is the vacuum step of a blank, which is the same stack with a layer of HfO₂, less this stack's. The learned potential is poor for open 4f shells, so it melted Y in place of Tb, and only the DFT relaxation tells the two apart. There Tb is trivalent, with its 4f electrons held in the core, so their levels are left out of the gap.", "check_against_measurements": "This method missed its check: for six elements, differences between mean shifts were 0.32 V off, where 0.25 was allowed and predicting no change gives 0.44. That supports a large change's direction, and not its size. The other quantities are unchecked. No measured shift was compared for Tb. Measured with Ti alone, in other stacks: about +0.25 V for 1 nm of its oxide (Maeng et al., Applied Physics Letters 96, 082905, 2010).", "limits": "There is no silicon channel, gate metal or fixed charge, and the layer was put at the interface by hand. The potentials have no explicit long-range electrostatics. PET-MAD's energies favour large dipoles more than r²SCAN's do, so it probably exaggerates differences between layers. The slab's free faces can set its gap. The melt's height is fixed by an assumed volume for each oxide, which the added thickness mostly repeats.", "note": "This is one small glass. Its step scatters from glass to glass by 0.6 to 1.2 V, depending on the layer, so only the mean of many is a prediction. A state's shares are as our DFT code divides it among the atoms, and another division would give other shares.", "caution": "Some of these results are doubtful; see the notes after them.", "zero_of_the_shifts": "The blank only adds HfO₂ to HfO₂, which should shift nothing, yet its vacuum step lies 0.26 ± 0.05 V from that of the stack with no layer, for an unknown cause. So the zero of these shifts is unsure by about that much, and those from the blank were mostly more negative than the measured ones. This layer's mean shift is negative from the blank and positive from the stack with no layer, so the calculation doesn't show which way it moves a threshold.", "threshold_shift_of_all_cells_V": {"mean": -0.127, "standard_error": 0.06, "cells": 128, "mean_from_the_stack_with_no_layer": 0.138}, "r2SCAN": {"vacuum_step_hafnia_less_silica_eV": -1.166, "slab_gap_eV": 3.018, "highest_filled_state_shares": {"O": 0.95, "Si": 0.0, "Hf": 0.05, "Tb": 0.0, "Ti": 0.0}, "lowest_empty_state_shares": {"O": 0.19, "Si": 0.0, "Hf": 0.02, "Tb": 0.0, "Ti": 0.78}, "threshold_shift_V": -0.064, "largest_force_left_eV_per_angstrom": 0.104, "dopants": {"Tb": {"effective_coordination_number": 4.55, "oxygen_bond_angstrom": 2.254, "share_of_its_oxygens_on_Si": 0.11, "share_of_its_oxygens_on_Hf": 0.78}, "Ti": {"effective_coordination_number": 4.38, "oxygen_bond_angstrom": 1.859, "share_of_its_oxygens_on_Si": 0.3, "share_of_its_oxygens_on_Hf": 0.57}}, "Si_O_Si_bridges": 44, "oxygens_on_one_Si": 8, "O_O_bonds": 0}, "structure_from_the_learned_potentials": {"cell_angstrom": [10.5, 10.5, 29.0], "elements": "O Si O O Si Si O O O O O Si O Si O Si O O Si O O O O Si Si O Si O Si O Si O O O Si Si O O Si O O O Si O Si O Si Si Si O O O Si Si O O O Si O O O O O O O Si O O O O O O O O O Hf Hf O O O O O O O O Hf O O O O O O O Hf O O O O O O Hf Hf O O O O Hf O Hf Hf O O O Hf Hf O O O O Hf O O O Hf O Hf O O O Hf Hf Hf O Hf O Hf O Hf Hf Hf Hf O O Hf Tb O O O O O O Ti O Ti Ti O O Ti Ti Tb O O O O O Ti O", "tags": "10000011001001100010110110111100101010111001000100110000111000100000101021221112222212211222121221111221111112211112122111212222222222111122111111111111111111111111111", "positions_angstrom": [[8.385, 9.363, 9.627], [5.124, 1.172, 6.215], [5.323, 3.706, 8.553], [8.865, 1.651, 5.918], [7.66, 2.62, 6.437], [10.136, 1.412, 6.888], [7.768, 0.852, 12.19], [3.591, 0.351, 10.469], [8.237, 4.099, 6.185], [4.528, 6.225, 8.559], [0.119, 8.508, 12.474], [8.641, 9.618, 8.045], [7.549, 8.554, 5.194], [3.592, 0.959, 11.963], [2.945, 2.428, 11.833], [0.167, 6.698, 8.579], [8.772, 8.165, 7.343], [3.753, 8.69, 9.02], [2.797, 9.939, 9.402], [9.89, 0.076, 7.767], [9.036, 4.148, 9.97], [5.118, 1.127, 12.478], [0.75, 8.021, 7.783], [7.669, 6.82, 12.971], [0.838, 8.288, 11.003], [2.434, 0.303, 8.079], [7.196, 8.678, 10.516], [7.795, 7.988, 11.836], [2.343, 3.686, 11.033], [3.311, 4.332, 9.942], [5.025, 7.752, 8.604], [9.002, 6.321, 5.375], [6.242, 1.894, 10.279], [10.246, 2.674, 7.917], [9.141, 1.635, 11.865], [6.013, 2.256, 8.75], [10.366, 1.005, 12.666], [3.163, 4.462, 7.156], [10.063, 2.94, 9.528], [2.244, 4.664, 12.36], [6.14, 9.825, 10.917], [3.552, 1.296, 5.835], [1.809, 5.321, 6.854], [2.065, 7.314, 11.44], [9.44, 5.14, 6.403], [1.423, 5.681, 8.407], [2.34, 0.419, 6.469], [8.88, 4.548, 11.557], [8.935, 7.883, 5.735], [7.305, 10.165, 7.321], [1.407, 9.536, 10.162], [8.874, 3.149, 12.357], [4.047, 4.688, 8.548], [1.264, 8.144, 6.234], [5.156, 1.198, 7.853], [0.493, 4.634, 6.133], [6.288, 7.698, 9.616], [6.333, 0.811, 11.473], [9.48, 1.613, 10.271], [9.471, 5.82, 7.881], [0.996, 1.225, 6.064], [10.416, 8.448, 5.33], [7.642, 5.438, 12.078], [2.024, 6.709, 5.987], [6.22, 2.295, 5.725], [6.49, 9.203, 6.272], [7.465, 2.416, 8.041], [5.609, 8.139, 7.128], [10.374, 7.338, 10.033], [2.268, 9.375, 5.947], [0.981, 3.284, 10.263], [5.518, 10.246, 5.538], [4.461, 5.006, 23.756], [2.735, 0.187, 13.074], [6.945, 10.255, 21.989], [8.42, 3.256, 23.376], [5.867, 6.409, 15.753], [10.412, 8.448, 19.997], [2.963, 10.006, 18.572], [1.695, 3.252, 21.99], [4.463, 8.504, 23.753], [6.942, 3.256, 21.993], [9.668, 3.264, 21.788], [4.463, 1.505, 23.753], [8.319, 3.167, 17.926], [5.83, 5.006, 22.283], [4.42, 10.257, 21.796], [2.868, 3.779, 18.715], [7.832, 0.943, 16.495], [1.695, 6.752, 21.992], [2.021, 1.5, 23.803], [9.715, 1.507, 23.742], [0.428, 2.934, 18.037], [0.582, 5.003, 22.275], [1.923, 7.143, 18.141], [7.275, 8.506, 23.804], [2.02, 5.0, 23.805], [0.444, 1.475, 20.154], [6.539, 8.52, 16.336], [1.234, 4.862, 16.343], [9.646, 10.303, 19.646], [0.585, 8.501, 22.273], [4.417, 6.758, 21.798], [7.924, 9.834, 18.73], [7.744, 7.074, 19.042], [1.292, 2.384, 14.774], [1.888, 1.527, 18.554], [8.957, 6.938, 14.042], [7.052, 1.484, 18.387], [0.585, 1.502, 22.272], [7.276, 1.504, 23.803], [5.427, 10.475, 18.0], [3.002, 9.15, 16.086], [9.531, 6.584, 19.694], [6.944, 5.008, 18.429], [2.021, 8.503, 23.804], [8.334, 9.606, 14.354], [6.944, 6.755, 21.994], [1.698, 10.253, 21.987], [1.418, 8.781, 17.185], [5.378, 8.82, 20.069], [9.4, 4.062, 15.124], [9.714, 5.008, 23.749], [1.51, 5.206, 18.232], [9.715, 8.504, 23.744], [8.421, 6.754, 23.377], [4.415, 3.261, 21.798], [9.668, 6.756, 21.788], [7.273, 5.005, 23.806], [3.166, 3.251, 23.382], [8.422, 10.254, 23.374], [5.832, 1.505, 22.282], [9.671, 10.256, 21.788], [3.168, 10.251, 23.379], [3.252, 1.534, 19.999], [9.586, 3.214, 19.61], [0.432, 10.476, 17.997], [6.42, 8.386, 18.42], [3.167, 6.751, 23.382], [5.833, 8.506, 22.281], [4.513, 3.251, 19.691], [8.376, 4.83, 19.893], [0.463, 4.991, 20.073], [9.861, 5.812, 15.744], [9.726, 2.383, 16.202], [5.7, 1.424, 20.097], [5.558, 6.581, 17.814], [7.527, 5.564, 16.44], [10.432, 7.963, 15.976], [3.023, 1.497, 16.831], [6.357, 6.932, 13.87], [9.897, 8.738, 14.277], [5.33, 0.26, 15.276], [1.215, 0.862, 13.864], [1.15, 6.155, 12.544], [0.464, 10.182, 14.998], [9.99, 5.902, 17.835], [4.036, 0.048, 16.61], [4.355, 10.424, 19.767], [2.545, 4.349, 14.74], [10.184, 5.403, 11.927], [8.437, 1.541, 19.848], [1.138, 6.156, 14.304], [5.822, 3.17, 18.14], [4.384, 5.205, 15.365], [6.997, 10.109, 15.53], [5.652, 4.862, 20.099]]}, "structure_after_r2SCAN": {"cell_angstrom": [10.5, 10.5, 29.0], "elements": "O Si O O Si Si O O O O O Si O Si O Si O O Si O O O O Si Si O Si O Si O Si O O O Si Si O O Si O O O Si O Si O Si Si Si O O O Si Si O O O Si O O O O O O O Si O O O O O O O O O Hf Hf O O O O O O O O Hf O O O O O O O Hf O O O O O O Hf Hf O O O O Hf O Hf Hf O O O Hf Hf O O O O Hf O O O Hf O Hf O O O Hf Hf Hf O Hf O Hf O Hf Hf Hf Hf O O Hf Tb O O O O O O Ti O Ti Ti O O Ti Ti Tb O O O O O Ti O", "tags": "10000011001001100010110110111100101010111001000100110000111000100000101021221112222212211222121221111221111112211112122111212222222222111122111111111111111111111111111", "positions_angstrom": [[8.382, 9.353, 9.629], [5.124, 1.172, 6.215], [5.323, 3.706, 8.553], [8.865, 1.651, 5.918], [7.66, 2.62, 6.437], [10.136, 1.412, 6.888], [7.761, 0.958, 12.253], [3.627, 0.374, 10.431], [8.237, 4.099, 6.185], [4.528, 6.225, 8.559], [0.208, 8.326, 12.519], [8.641, 9.618, 8.045], [7.549, 8.554, 5.194], [3.59, 0.907, 11.954], [2.904, 2.374, 11.877], [0.167, 6.698, 8.579], [8.772, 8.165, 7.343], [3.753, 8.69, 9.02], [2.807, 9.941, 9.4], [9.89, 0.076, 7.767], [9.032, 4.098, 9.92], [5.106, 1.127, 12.48], [0.75, 8.021, 7.783], [7.655, 6.644, 12.9], [0.891, 8.241, 10.996], [2.434, 0.303, 8.079], [7.226, 8.632, 10.533], [7.844, 7.807, 11.764], [2.324, 3.606, 10.995], [3.294, 4.246, 9.908], [5.025, 7.752, 8.604], [9.002, 6.321, 5.375], [6.244, 1.838, 10.266], [10.246, 2.674, 7.917], [9.187, 1.564, 11.798], [6.013, 2.256, 8.75], [10.401, 0.765, 12.447], [3.163, 4.462, 7.156], [10.042, 2.881, 9.51], [2.198, 4.628, 12.261], [6.225, 9.778, 11.062], [3.552, 1.296, 5.835], [1.809, 5.321, 6.854], [2.116, 7.249, 11.375], [9.44, 5.14, 6.403], [1.423, 5.681, 8.407], [2.34, 0.419, 6.469], [8.948, 4.476, 11.507], [8.935, 7.883, 5.735], [7.305, 10.165, 7.321], [1.439, 9.528, 10.197], [9.163, 3.093, 12.305], [4.047, 4.688, 8.548], [1.264, 8.144, 6.234], [5.156, 1.198, 7.853], [0.493, 4.634, 6.133], [6.272, 7.721, 9.618], [6.346, 0.808, 11.508], [9.403, 1.549, 10.186], [9.471, 5.82, 7.881], [0.996, 1.225, 6.064], [10.416, 8.448, 5.33], [7.643, 5.241, 12.042], [2.024, 6.709, 5.987], [6.22, 2.295, 5.725], [6.49, 9.203, 6.272], [7.465, 2.416, 8.041], [5.609, 8.139, 7.128], [10.382, 7.362, 10.018], [2.268, 9.375, 5.947], [0.968, 3.168, 10.247], [5.518, 10.246, 5.538], [4.412, 4.508, 23.585], [2.755, 0.018, 12.992], [6.896, 9.757, 21.818], [8.371, 2.758, 23.204], [5.866, 6.019, 15.592], [10.394, 7.968, 19.775], [2.857, 9.469, 18.473], [1.647, 2.754, 21.819], [4.414, 8.006, 23.582], [6.894, 2.759, 21.822], [9.619, 2.766, 21.617], [4.415, 1.007, 23.582], [8.256, 2.688, 17.766], [5.782, 4.508, 22.112], [4.372, 9.76, 21.625], [2.806, 3.229, 18.564], [7.704, 0.499, 16.326], [1.647, 6.254, 21.821], [1.972, 1.002, 23.632], [9.666, 1.01, 23.571], [0.375, 2.497, 17.862], [0.533, 4.505, 22.104], [1.959, 6.595, 18.107], [7.226, 8.009, 23.633], [1.971, 4.502, 23.634], [0.389, 1.011, 19.994], [6.468, 8.101, 16.211], [1.257, 4.483, 16.178], [9.581, 9.832, 19.478], [0.536, 8.004, 22.102], [4.368, 6.26, 21.626], [7.856, 9.369, 18.565], [7.708, 6.601, 18.877], [1.246, 2.111, 14.594], [1.814, 1.076, 18.409], [8.931, 6.673, 13.98], [6.991, 1.009, 18.22], [0.537, 1.004, 22.101], [7.227, 1.007, 23.632], [5.312, 10.005, 17.848], [2.858, 8.637, 15.979], [9.486, 6.104, 19.527], [6.888, 4.53, 18.253], [1.972, 8.006, 23.632], [8.216, 9.242, 14.206], [6.896, 6.257, 21.822], [1.649, 9.755, 21.816], [1.427, 8.278, 17.276], [5.33, 8.331, 19.909], [9.417, 3.687, 15.028], [9.665, 4.51, 23.578], [1.478, 4.685, 18.082], [9.667, 8.006, 23.573], [8.372, 6.256, 23.206], [4.367, 2.763, 21.627], [9.619, 6.258, 21.617], [7.225, 4.507, 23.635], [3.117, 2.753, 23.211], [8.373, 9.756, 23.202], [5.784, 1.007, 22.111], [9.622, 9.758, 21.617], [3.119, 9.754, 23.208], [3.214, 1.026, 19.826], [9.523, 2.742, 19.445], [0.361, 10.038, 17.874], [6.38, 7.905, 18.272], [3.119, 6.254, 23.211], [5.785, 8.008, 22.11], [4.474, 2.744, 19.525], [8.315, 4.357, 19.714], [0.396, 4.483, 19.91], [9.856, 5.438, 15.603], [9.675, 1.899, 16.024], [5.655, 0.931, 19.93], [5.514, 6.119, 17.643], [7.501, 5.143, 16.276], [10.403, 7.705, 15.937], [2.884, 0.957, 16.659], [6.319, 6.754, 13.758], [9.852, 8.491, 14.296], [5.174, -0.229, 15.096], [1.158, 0.593, 13.739], [1.14, 6.146, 12.516], [0.177, 10.106, 14.907], [9.98, 5.468, 17.676], [3.925, -0.467, 16.442], [4.302, 9.927, 19.61], [2.517, 4.054, 14.507], [10.19, 5.441, 11.803], [8.384, 1.062, 19.676], [1.101, 5.947, 14.271], [5.753, 2.681, 17.956], [4.389, 4.839, 15.156], [6.867, 9.682, 15.365], [5.594, 4.369, 19.916]]}, "notes_on_the_results": {"known_limit": "Where our DFT code holds a lanthanide's 4f shell in the core, it uses pslibrary's PAW files with an added f projector. That projector was set by agreement with VASP, so a repeat in VASP isn't wholly independent. "}, "run_times": ["melt and quench of 2 cells with the learned potential PET-MAD, 64 runs (167 atoms): 2,082 to 5,155 s each on 4 vCPUs (AMD EPYC, Intel Xeon).", "r²SCAN relaxation in our DFT code, 128 runs (167 atoms): 120 to 1,335 s each on 16 vCPUs (AMD EPYC, Intel Xeon).", "HSE06 single point in our DFT code, 4 runs (167 atoms): 457 to 1,070 s each on 16 vCPUs (AMD EPYC, Intel Xeon)."]}